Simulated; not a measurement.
{"formula": "Au2SbTe", "space_group": "R-3m", "property": "electric field gradients and quadrupole couplings", "method": {"name": "r²SCAN", "program": "dft", "known_error": "These runs use's own PAW data, which differ from the ground state's."}, "notes": ["The gradients are for atoms at rest. Vzz is the tensor's principal value of largest size. A coupling is the size of eQVzz/h, for the isotope's tabulated quadrupole moment Q (Stone, IAEA, INDC(NDS)-0833, 2021).", "Spin–orbit coupling is left out, which can move the gradients at and beside Au, Sb and Te. In our tests it moved some heavy elements' by next to nothing, and Bi's in Bi₂Se₃ by over half."], "caution": "Some of these results are doubtful; see the notes after them.", "values": {"sites": {"Au": {"Vzz_1e21_V_per_m2": 0.08, "asymmetry": 0.0, "Vzz_axis": "along c", "isotope": "197Au", "quadrupole_coupling_size_MHz": 1.04, "highest_NQR_line_MHz": 0.518}, "Sb": {"Vzz_1e21_V_per_m2": -3.11, "asymmetry": 0.0, "isotope": "121Sb", "quadrupole_coupling_size_MHz": 40.8, "highest_NQR_line_MHz": 12.2}, "Te": {"Vzz_1e21_V_per_m2": 12.5, "asymmetry": 0.0}}}, "structure": {"cell": {"a": 4.065, "c": 19.79}, "sites": [["Au", "6c", 0, 0, 0.2523], ["Sb", "3a", 0, 0, 0], ["Te", "3b", 0, 0, 0.5]], "relaxed_in": "r²SCAN", "starting_structure": "a calculated one from the Alexandria database"}, "ground_state": {"method": "r²SCAN", "program": "dft", "energy_above_hull_meV_per_atom": 76, "magnetic_order": "none"}, "notes_on_the_results": {"notes": ["At Au, a coarser mesh of k-points changes the gradient by 43%.", "By Löwdin's projections in the DFT code, Au's d orbitals hold 9.63 electrons, and dxy + dx²−y² − (dxz + dyz)/2 − dz² is 0.00, with z along the axis of Vzz. These counts move charge from anions to cations, so they compare only between sites with like neighbours, and to about 0.03 electron. A positive imbalance makes Vzz more positive, but uneven p orbitals, which aren't counted, often outweigh it.", "The gradient at Au is less sure than the known error says. Those of linear gold(I) were 11 to 38% too small, and those of square-planar gold(III) up to 1.9 mm/s off, most of all where the measured one is near zero.", "At Sb and Te, a coarser mesh of k-points may change the gradient by up to a quarter, or by 0.04 × 10²¹ V/m² where it is small."]}, "run_times": {"this_property": ["r²SCAN single point with electric field gradients (4 atoms, 10,976 k-points): 2.3 min on 4 vCPUs (Intel Xeon).", "r²SCAN single point with electric field gradients on a coarser k-mesh as a check (4 atoms, 4,000 k-points): 50 s on 4 vCPUs (Intel Xeon).", "r²SCAN single point (4 atoms, 2,560 k-points): 26 s on 4 vCPUs (AMD EPYC).", "Together these used 14 vCPU-minutes."]}}